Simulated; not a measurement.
{"formula": "V12AlSn3", "space_group": "Pmmm", "property": "Bader charges", "method": {"name": "r²SCAN, with Bader's analysis of the density", "program": "our DFT code", "known_error": "In our tests on over 100 crystals, our DFT code's and VASP's mean charges of an element differed by 0.01 e in the median, and by about 0.3 e at most, in perchlorates, where our DFT code's match a calculation with all the electrons."}, "notes": ["Sites are numbered by element in the order of the structure's list, and are given only where an element's atoms differ by 0.05 e or more.", "A Bader charge is not an oxidation state: in a salt it's usually smaller, and in an alloy it also counts how the atoms share the space.", "Our own script averages the atoms' charges, and gives any maximum of the density on a bond between two like atoms of a non-metal or metalloid to those atoms.", "Electrons between the atoms, as in an electride, count as an atom's unless the density has a maximum there.", "The values leave out spin–orbit coupling.", "The remaining notes are on the crystal's structure and ground state.", "r²SCAN can give a metal moments that are too large, or that the real one lacks, and can choose the wrong order."], "caution": "The crystal's structure or ground state is in some doubt; see the notes after the results.", "structure": {"cell": {"a": 4.977, "b": 4.968, "c": 9.978}, "sites": [["V", "2i", 0.2599, 0, 0], ["V", "2j", 0.2477, 0, 0.5], ["V", "2r", 0, 0.5, 0.1202], ["V", "2r", 0, 0.5, 0.375], ["V", "4v", 0.5, 0.2531, 0.2424], ["Al", "1f", 0.5, 0.5, 0], ["Sn", "1h", 0.5, 0.5, 0.5], ["Sn", "2q", 0, 0, 0.2489]], "relaxed_in": "r²SCAN", "starting_structure": "a calculated one from the Materials Project"}, "values": {"mean_charges_e": {"V": 0.35, "Al": -0.37, "Sn": -1.28}, "charges_of_unlike_sites_e": {"V1": 0.28, "V2": 0.41, "V3": 0.29, "V4": 0.44, "V5": 0.34}, "mean_basin_volumes_Å3": {"V": 13.5, "Al": 15.8, "Sn": 23.1}}, "ground_state": {"method": "r²SCAN", "program": "our DFT code", "energy_above_hull_meV_per_atom": 33, "magnetic_order": "antiferromagnetic"}, "notes_on_the_results": {"notes": ["The remaining notes are on the crystal's structure and ground state.", "In its magnetic order, a distortion strains the crystal by up to 0.2% and shifts atoms by up to 0.07 Å, which is averaged out in the structure that is given."]}, "run_times": {"this_property": ["Our DFT code, r²SCAN single point with Bader charges (16 atoms, 360 k-points, spin-polarised): 5.4 min on 16 vCPUs (Intel Xeon)."]}}